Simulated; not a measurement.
{"formula": "Pd13In2", "space_group": "P-1", "property": "Bader charges", "method": {"name": "r²SCAN, with Bader's analysis of the density", "program": "our DFT code", "known_error": "In our tests on over 100 crystals, our DFT code's and VASP's mean charges of an element differed by 0.01 e in the median, and by about 0.3 e at most, in perchlorates, where our DFT code's match a calculation with all the electrons."}, "notes": ["Sites are numbered by element in the order of the structure's list, and are given only where an element's atoms differ by 0.05 e or more.", "A Bader charge is not an oxidation state: in a salt it's usually smaller, and in an alloy it also counts how the atoms share the space.", "Our own script averages the atoms' charges, and gives any maximum of the density on a bond between two like atoms of a non-metal or metalloid to those atoms.", "Electrons between the atoms, as in an electride, count as an atom's unless the density has a maximum there."], "structure": {"cell": {"a": 6.194, "b": 6.275, "c": 6.89, "alpha": 68.06, "beta": 69.35, "gamma": 84.15}, "sites": [["Pd", "1a", 0, 0, 0], ["Pd", "2i", 0.0691, 0.7405, 0.398], ["Pd", "2i", 0.196, 0.2058, 0.1943], ["Pd", "2i", 0.2683, 0.9367, 0.5987], ["Pd", "2i", 0.3301, 0.6675, 0.9998], ["Pd", "2i", 0.398, 0.3993, 0.3932], ["Pd", "2i", 0.4687, 0.13, 0.7993], ["In", "2i", 0.1451, 0.4656, 0.7817]], "relaxed_in": "r²SCAN", "starting_structure": "a calculated one from the Alexandria database"}, "values": {"mean_charges_e": {"Pd": -0.13, "In": 0.86}, "charges_of_unlike_sites_e": {"Pd1": -0.14, "Pd2": -0.15, "Pd3": -0.16, "Pd4": -0.09, "Pd5": -0.15, "Pd6": -0.15, "Pd7": -0.09}, "mean_basin_volumes_Å3": {"Pd": 15.7, "In": 14.3}}, "ground_state": {"method": "r²SCAN", "program": "our DFT code", "energy_above_hull_meV_per_atom": 19, "magnetic_order": "none"}, "run_times": {"this_property": ["Our DFT code, r²SCAN single point with Bader charges (15 atoms, 384 k-points): 90 s on 16 vCPUs (Intel Xeon)."]}}